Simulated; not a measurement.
{"formula": "GeI2", "space_group": "P-3m1", "property": "relaxed structure and ground state", "method": {"name": "r²SCAN", "program": "ABINIT 10.8.3", "in_general": "The crystal is relaxed with density functional theory in ABINIT, a plane-wave PAW code, using r²SCAN, a meta-GGA functional, with spin. DFT starts from a learned potential's guess (PET-MAD or PET-OMat) where that lies near the starting structure, and from the starting structure too where the guess goes far. A few collinear magnetic orders are tried wherever a moment survives, and the relaxation keeps the starting symmetry unless such an order lowers it. All this is at 0 K, for perfectly ordered crystals, without zero-point energy, spin–orbit coupling, a Hubbard U or long-range dispersion forces. ABINIT's PAW files are the JTH set, which was made with PBE.", "caveats": ["Spin–orbit coupling, which is left out, may narrow this gap. In our tests on 207 iodides, pooled over methods from PBE and r²SCAN to hybrids and G₀W₀, it took 0.2 eV off the gap in the median, and up to 0.5."]}, "values": {"volume_Å3_per_atom": 37.69, "density_g_per_cm3": 4.79, "formation_energy_eV_per_atom": -0.319, "band_gap_eV": 2.27, "least_direct_gap_eV": 2.4, "magnetic_order": "none"}, "structure": {"cell": {"a": 4.27, "c": 7.162}, "sites": [["Ge", "1a", 0, 0, 0], ["I", "2d", "1/3", "2/3", 0.2433]], "relaxed_in": "r²SCAN", "starting_structure": "a calculated one from the Materials Cloud three-dimensional crystals database, as copied in the data set Massive Atomic Diversity", "before_relaxation": {"space_group": "P-3m1", "cell": {"a": 4.191, "c": 6.873}, "sites": [["Ge", "1a", 0, 0, 0], ["I", "2d", "1/3", "2/3", 0.252]]}}, "notes_on_the_results": {"notes": ["Relaxed GeI₂: space group P-3m1, 3 atoms in the primitive cell, 37.69 Å³ per atom, 4.79 g/cm³", "Neighbours: Ge has 6 I at 3.02 Å [GeI₆ octahedron]. I has 3 Ge at 3.02 Å.", "The strongest bonds, judged by their lengths, form layers, and the shortest contact between those is I–I at 4.43 Å.", "Formation energy: −0.319 eV per atom, from Ge (space group Fd-3m) and solid I₂ (space group Cmce).", "Magnetism: no moments survive from a start with parallel spins.", "Band gap (r²SCAN): 2.27 eV, indirect, from a point near k = (0.1, 0.05, 0.43) to A. At their nearest, the two edges' k-points lie 0.23 Å⁻¹ apart. The least direct gap is 2.40 eV, at A. Spin–orbit coupling, which is left out, may narrow this gap. In our tests on 207 iodides, pooled over methods from PBE and r²SCAN to hybrids and G₀W₀, it took 0.2 eV off the gap in the median, and up to 0.5. Here k is in the reciprocal axes of the conventional cell."]}, "run_times": {"this_calculation": ["ABINIT, r²SCAN single point (3 atoms, 75 k-points, spin-polarised, light settings): 66 s on 16 vCPUs (AMD EPYC).", "The learned potential PET-OMat, finite-difference Hessian to precondition DFT's relaxation, 2 runs (3 atoms): 7 to 10 s each on 4 vCPUs (AMD EPYC).", "ABINIT, r²SCAN relaxation, 2 runs (3 atoms, 3 steps): 1.9 min (75 k-points) and 2.5 min (240 k-points) on 16 vCPUs (AMD EPYC).", "ABINIT, r²SCAN single point with band energies (3 atoms, 108 k-points, bands at 90 k-points): 85 s on 16 vCPUs (AMD EPYC).", "Together these used 1.9 vCPU-hours."]}}